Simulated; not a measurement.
{"formula": "La3CuAu3", "space_group": "Imm2", "property": "optical response and colour of a metal", "method": {"name": "r²SCAN", "program": "dft", "known_error": "In our tests on 21 metals, its reflectance near 633 nm missed the measured one by 4 percentage points in the median, but by 19 to 28 in copper, TiN and AuAl₂, and in an earlier test by 38 in VN."}, "notes": ["The spectrum is that of independent particles, without local fields or spin–orbit coupling. The free electrons' damping isn't calculated, but taken as 0.1 eV. The transitions between bands are smeared by 0.1 eV, and their lifetimes, which would smooth peaks and dips, are left out.", "A reflectance is a flat surface's at normal incidence, and the colour is that of its mirror reflection in daylight. They and ε are means over polarisations. The film is free-standing and has that mean ε, and the sunlight is AM1.5G. The sphere is far smaller than the wavelength, and a value for a range is a mean over photon energy.", "r²SCAN puts the filled d bands of Au too high, so any transitions from them begin too low, in a true metal by some tenths of an eV. r²SCAN misplaces the f levels of La, so the transitions from or to them are unreliable.", "The lowest plasmon is taken as the first energy at which ε₁ rises through zero with an ε₂ under 2, or under 5 if that zero is sharp. The strongest peak of energy loss can lie far higher. Over 8 eV ε₁ often grazes zero, so the plasmon can be many eV wide, and another zero could have counted. Its energy hasn't been tested against measurement."], "values": {"unscreened_plasma_energy_of_free_electrons_eV": 3.21, "least_unscreened_plasma_energy_over_polarisations_eV": 2.71, "polarisation_of_plasmon_and_onset": "along b", "lowest_plasmon_eV": 11.62, "interband_onset_eV": null, "reflectance_percent": {"450 nm": 43, "550 nm": 54, "633 nm": 63, "650 nm": 64}, "permittivity_at_633_nm": {"ε1": -8.2, "ε2": 12}, "interband_ε2": {"0.5 eV": 74, "0.75 eV": 68, "1 eV": 42, "1.25 eV": 29, "1.5 eV": 22, "2 eV": 11, "3 eV": 7.4, "5 eV": 6.6}, "plasmonic_quality_−ε1/ε2_at_633_nm": 0.7, "colour_CIELAB": {"L*": 79, "a*": 4, "b*": 12, "C*": 12}, "sunlight_absorbed_by_an_opaque_piece_percent": 38, "daylight_through_a_10_nm_film_percent": 41, "width_of_hyperbolic_range_eV": 0.0, "absorption_of_a_small_sphere_in_water_um2_per_um3": {"400 to 700 nm": 28, "700 to 1350 nm": 5.0}, "mean_interband_ε2_from_800_to_2500_nm": 45}, "structure": {"cell": {"a": 4.002, "b": 4.571, "c": 19.759}, "sites": [["La", "2a", 0, 0, 0], ["La", "2a", 0, 0, 0.3607], ["La", "2b", 0, 0.5, 0.1785], ["Cu", "2b", 0, 0.5, 0.6119], ["Au", "2a", 0, 0, 0.5384], ["Au", "2a", 0, 0, 0.8331], ["Au", "2b", 0, 0.5, 0.7394]], "relaxed_in": "r²SCAN", "starting_structure": "a calculated one from the Alexandria database"}, "ground_state": {"method": "r²SCAN", "program": "dft", "energy_above_hull_meV_per_atom": 32, "magnetic_order": "none"}, "notes_on_the_results": {"notes": ["The free electrons' plasma energy is 3.21 eV (3.4 along a, 3.5 along b and 2.7 along c). The plasmon is given for light polarised along b, where the crystal conducts best. That polarisation's ε₁ first rises through zero at 3.39 eV, but with an ε₂ of 6.4 that is too damped to count as a plasmon. The lowest zero that is sharp, or has little loss, is the plasmon at 11.62 eV.", "For light polarised along b, the ε₂ of the transitions between bands is already over 1 at 0.3 eV, the lowest energy that is looked at, so no onset is given. A clear window, in which it stays under 1 just above the plasmon, is looked for only where the plasmon lies under 5 eV.", "At 633 nm, depending on the polarisation, it reflects 65% along a, 64% along b and 61% along c, a contrast of 4 points.", "The absorption of a small sphere of it in water has no strong, clear peak between 0.5 and 5 eV, but rises to 58 μm² per μm³ by 5 eV. The sphere's plasmon needs ε₁ near −3.5 and a small ε₂.", "From 3.20 eV to 4.16 eV, ε₁ is negative for one polarisation and positive for another, and that is the widest of several such stretches. But to count as hyperbolic it has to be larger in size than ε₂ in both, and no such range is 0.05 eV wide. Within that stretch it comes nearest at 3.42 eV, where ε is 1.3 + 6.4i along a, 0.05 + 6.5i along b and −1.3 + 6.4i along c."]}, "run_times": {"this_property": ["r²SCAN single point with independent-particle optics (7 atoms, 392 k-points, 196-point k-mesh for the optics, 143 bands, k·p interpolation between the k-points): 1.9 min on 4 vCPUs (AMD EPYC)."]}}